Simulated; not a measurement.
{"formula": "YFeCo", "space_group": "P-6m2", "property": "magnetic ground state among collinear orders", "method": {"name": "r²SCAN", "program": "dft", "known_error": "On metals of V to Ni other than oxides and halides in our tests, it told rightly whether a magnet has a net moment or is an antiferromagnet in 82 of 96, made strong magnets' net moments 14% too large on average, and gave moments to 13 of 22 that have no magnetic order. Its competing phases and elements may have used any of our builds. Put on one zero, their energies agreed within 0.13 meV per atom in nine of ten, but about one magnetic run in fifty ended in another state."}, "notes": ["The moments are spins alone, and a site's is that within a sphere whose radius is about 0.4 of its atom's shortest bond.", "r²SCAN puts the magnetic metals Cr, Fe and Co too low in energy beside many of their compounds, so one that has been made can seem unstable, most of all where that element is among its competing phases.", "Plain r²SCAN's moments in the antiferromagnetic metals that we tested were about right where the measured ones are large, but 1 to 2 μB too high where those are about 2 μB or less. Plain r²SCAN also gives moments, small or large, to many metals that have no magnetic order."], "caution": "Some of these results are doubtful; see the notes after them.", "structure": {"cell": {"a": 3.821, "c": 4.211}, "sites": [["Y", "1a", 0, 0, 0], ["Fe", "1d", "1/3", "2/3", 0.5], ["Co", "1f", "2/3", "1/3", 0.5]], "relaxed_in": "r²SCAN", "starting_structure": "a calculated one from the Alexandria database"}, "values": {"magnetic_order": "antiferromagnetic", "kind_of_order_is_decided_in_this_method": true, "net_moment_μB_per_formula_unit": 0.0, "site_moments_μB": {"Fe": [2.19, -2.19], "Co": [1.11, -1.11]}, "list_of_orders": [{"order": "the ground state's order (spins opposed in none of the Co–Fe pairs at 2.21 Å and all of the Fe–Fe pairs at 4.19 Å)", "energy_meV_per_magnetic_atom": -22}, {"order": "parallel spins", "energy_meV_per_magnetic_atom": 0}, {"order": "spins opposed in 1/3 of the Co–Fe pairs at 2.21 Å and none of the Fe–Fe pairs at 4.19 Å (0.3 to 0.9 μB on Co)", "energy_meV_per_magnetic_atom": 123}]}, "ground_state": {"method": "r²SCAN", "program": "dft", "energy_above_hull_meV_per_atom": 187}, "notes_on_the_results": {"notes": ["By their coarse meshes of k-points, the list's energies can be several meV off.", "Another structure of this formula, one from the Materials Project in space group Imma, lies 115 meV per atom below the crystal.", "Spins are parallel out to 3.82 Å, and opposed in all of the Co–Co pairs at 4.21 Å and in all of the Fe–Fe pairs at 4.21 Å. The spins form alternating (001) layers, 4.2 Å apart.", "This is the lowest state found from 15 collinear starts. The list's distances and energies, per Fe or Co atom, are from rougher runs with fewer k-points, on the structure relaxed from parallel spins. With the two compared states relaxed and with the full k-points, this state lies 24 meV per Fe or Co atom below parallel spins. The list leaves out further states, from +126 up."]}}